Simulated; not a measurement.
{"material": "amorphous Si₅₇B₄₃ oxide", "family": "silicate glasses and oxynitrides", "design": {"base": "Si", "second": "B", "second_percent": 43, "third": null, "third_percent": 0, "fourth": null, "fourth_percent": 0, "nitrogen": 0}, "nominal_atomic_percent": {"B": 15.44, "O": 64.09, "Si": 20.47}, "method": "One cell of this glass, which learned potentials quenched from the melt and DFT then relaxed. One cell's values scatter about the glass's. Springs kept the hot anions from pairing. So fast a quench leaves more disorder than a real glass has, and the composition may really crystallise or unmix. VASP then calculated the cells in r²SCAN+rVV10 at one k-point, without spin. A cell counts as relaxed if no force is over 0.15 eV/Å. A learned potential proposes how the ions follow a strain or a field, and directions in which it slides are pinned. That can leave one cell's modulus a fifth too high. The moduli are Voigt's averages, an upper bound. Neighbours are counted within 1.32 times the cation's usual distance to its three nearest anions, and their means are over the cations. The mean bond length averages each kind of bond's median. The formation energy is from the elements' crystals and molecules, whose runs had their own cutoff and k-meshes, with no correction. The electrons' responses are plain r²SCAN's. The spectrum is of independent electrons on a finer mesh, with the empty bands raised by HSE06's shift. Tauc's line is fitted where α is 30,000 to 200,000 per cm, and no gap is given where it ends well below the cells' lowest transitions. The index is at 633 nm, from ε∞ in a finite field, with that spectrum's dispersion.", "check_against_measurements": {"summary": "Against measurements on dense films and bulk glasses of oxides and oxynitrides, this method's mean error, and its root-mean-square error in a change, were: density 1% low and 5% (45 cases); Young's modulus 18% low and 21% (29 cases); index 1% high and 3% (34 cases); dielectric constant κ 3% low and 37% (76 cases); Tauc gap 13% low and 23% (31 cases, and 1 with no value). Over amorphous materials of all sorts, they were 1% high and 2% for 50 bond lengths, and 1% high and 13% for 53 coordination numbers. No formation energy or thermal conductivity was compared.", "properties": {"density": {"bar": "met", "least_change_taken_as_resolved": "12%"}, "Young's modulus": {"bar": "missed, with an error in a change of 21% (23% among films), against a bar of 11% and 64% for predicting no change", "least_change_taken_as_resolved": "26%"}, "refractive index": {"bar": "missed, with an error in a change of 4.1% among films, against a bar of 3.5% and 19% for predicting no change", "least_change_taken_as_resolved": "7%"}, "dielectric constant κ": {"bar": "missed, with an error in a change of 37% (45% among films), against a bar of 15% and 90% for predicting no change", "least_change_taken_as_resolved": "45%"}, "Tauc gap": {"bar": "missed, with an error in a change of 23%, against a bar of 9% and 39% for predicting no change", "least_change_taken_as_resolved": "26%"}, "mean bond length": {"bar": "missed, with an error in a change of 2.7% among films, against a bar of 2% and 22% for predicting no change", "least_change_taken_as_resolved": "4%"}, "mean coordination number": {"bar": "missed, with an error in a change of 13% (15% among films), against a bar of 10% and 69% for predicting no change", "least_change_taken_as_resolved": "17%"}}}, "atoms_in_the_cell": {"B": 16, "O": 66, "Si": 21}, "density_g_per_cm3": 1.995, "youngs_modulus_gpa": 44.132, "mean_coordination": 3.541, "mean_bond_length_angstrom": 1.528, "formation_energy_ev_per_atom": -2.79, "static_dielectric_constant": 3.489, "refractive_index": 1.444, "tauc_gap_ev": 8.233, "bulk_modulus_gpa": 25.951, "shear_modulus_gpa": 18.138, "electronic_dielectric_constant": 2.066, "hse06_gap_between_levels_at_gamma_ev": 7.526, "failures": [], "structure_from_the_learned_potential": {"cubic_cell_side_angstrom": 11.46, "positions_angstrom": {"B": [[3.588, 2.467, 9.086], [8.237, 3.686, 5.142], [9.797, 6.17, 8.569], [1.691, 6.208, 9.021], [4.292, 5.583, 0.739], [6.002, 9.089, 2.277], [4.218, 6.73, 5.654], [5.932, 1.846, 9.879], [4.611, 1.233, 0.473], [2.105, 6.465, 6.715], [8.001, 1.212, 8.651], [1.303, 1.863, 8.483], [0.418, 11.076, 0.122], [8.223, 8.679, 10.236], [10.024, 6.044, 2.193], [10.566, 4.512, 6.869]], "O": [[5.72, 1.377, 11.153], [7.71, 7.233, 4.829], [8.705, 6.236, 2.536], [6.239, 1.321, 3.616], [6.278, 9.367, 7.319], [0.948, 0.83, 0.39], [1.721, 7.758, 6.542], [7.051, 11.353, 5.699], [4.827, 7.575, 8.659], [4.673, 0.554, 1.648], [3.382, 1.683, 0.082], [0.452, 1.091, 7.76], [4.048, 6.784, 0.294], [10.854, 5.307, 5.781], [0.687, 3.588, 4.272], [4.52, 4.448, 1.12], [4.977, 9.018, 1.379], [9.637, 6.14, 9.923], [10.147, 0.823, 5.893], [0.462, 8.448, 3.169], [10.71, 8.352, 5.597], [5.377, 6.108, 5.319], [2.657, 1.615, 8.517], [4.17, 11.371, 4.178], [4.112, 8.111, 5.695], [1.87, 1.154, 4.721], [9.684, 7.311, 7.819], [10.857, 10.529, 4.162], [2.047, 10.589, 2.964], [6.93, 6.779, 7.325], [8.613, 8.025, 11.385], [2.023, 2.22, 2.388], [3.708, 9.102, 10.569], [9.279, 1.578, 8.302], [9.287, 8.63, 3.338], [7.469, 0.026, 8.236], [6.208, 10.25, 2.943], [0.333, 10.087, 1.063], [7.673, 4.79, 5.725], [7.239, 1.994, 9.461], [7.67, 2.48, 5.436], [11.054, 9.466, 8.09], [8.786, 9.621, 6.754], [8.699, 0.602, 3.774], [11.388, 10.855, 10.323], [1.25, 5.436, 10.052], [9.355, 3.737, 4.338], [3.202, 9.434, 7.906], [11.106, 1.465, 3.361], [10.069, 4.962, 8.033], [9.041, 9.662, 9.733], [6.791, 8.003, 2.475], [10.503, 6.423, 0.971], [3.19, 3.682, 9.6], [4.911, 2.143, 9.028], [7.117, 8.257, 9.578], [3.156, 5.931, 6.022], [10.897, 5.478, 3.067], [1.556, 5.732, 7.742], [10.707, 3.17, 6.713], [1.443, 3.406, 0.177], [2.284, 7.386, 9.311], [0.752, 2.928, 9.154], [11.088, 8.212, 10.499], [2.4, 8.498, 1.386], [2.321, 10.157, 5.557]], "Si": [[10.805, 4.505, 4.356], [1.307, 9.404, 2.161], [10.069, 8.68, 7.044], [3.77, 8.377, 0.563], [6.32, 8.005, 8.195], [6.924, 6.213, 5.8], [7.436, 1.076, 4.66], [5.303, 0.145, 3.056], [3.51, 8.406, 9.117], [1.961, 2.011, 0.801], [1.648, 3.878, 10.115], [8.1, 7.538, 3.294], [7.426, 10.467, 6.991], [2.855, 8.92, 6.4], [10.676, 8.946, 4.098], [1.079, 2.138, 3.691], [10.207, 0.519, 4.305], [9.984, 7.177, 11.112], [10.682, 9.559, 9.672], [2.589, 11.202, 4.359], [10.481, 1.656, 7.23]]}}, "structure_relaxed_by_dft": {"cubic_cell_side_angstrom": 11.482, "positions_angstrom": {"B": [[3.572, 2.445, 9.11], [8.258, 3.711, 5.147], [9.837, 6.196, 8.581], [1.681, 6.175, 9.019], [4.226, 5.549, 0.772], [6.003, 9.109, 2.282], [4.207, 6.73, 5.689], [5.933, 1.834, 9.897], [4.622, 1.224, 0.48], [2.066, 6.465, 6.71], [8.019, 1.227, 8.648], [1.287, 1.824, 8.514], [0.43, 11.109, 0.131], [8.278, 8.724, 10.243], [10.065, 6.074, 2.19], [10.625, 4.54, 6.876]], "O": [[5.732, 1.368, 11.179], [7.679, 7.252, 4.806], [8.751, 6.283, 2.541], [6.24, 1.323, 3.629], [6.311, 9.396, 7.309], [0.957, 0.835, 0.42], [1.697, 7.77, 6.553], [7.104, 11.378, 5.686], [4.877, 7.609, 8.68], [4.686, 0.55, 1.658], [3.389, 1.668, 0.091], [0.431, 1.077, 7.764], [4.04, 6.772, 0.367], [10.91, 5.333, 5.779], [0.699, 3.593, 4.277], [4.397, 4.394, 1.12], [4.948, 9.03, 1.418], [9.688, 6.167, 9.937], [10.148, 0.879, 5.88], [0.434, 8.48, 3.177], [10.729, 8.365, 5.601], [5.374, 6.112, 5.367], [2.643, 1.58, 8.547], [4.166, 11.394, 4.188], [4.103, 8.113, 5.745], [1.866, 1.148, 4.742], [9.716, 7.341, 7.839], [10.861, 10.567, 4.195], [2.034, 10.604, 2.99], [6.975, 6.818, 7.326], [8.665, 8.055, 11.389], [2.051, 2.216, 2.408], [3.705, 9.065, 10.607], [9.284, 1.626, 8.287], [9.283, 8.68, 3.363], [7.516, 0.028, 8.229], [6.205, 10.269, 2.959], [0.322, 10.119, 1.074], [7.695, 4.817, 5.726], [7.235, 1.983, 9.466], [7.69, 2.498, 5.424], [11.106, 9.487, 8.094], [8.827, 9.646, 6.765], [8.719, 0.639, 3.751], [11.464, 10.88, 10.337], [1.217, 5.412, 10.051], [9.391, 3.764, 4.361], [3.182, 9.425, 7.951], [11.146, 1.47, 3.358], [10.102, 4.989, 8.031], [9.106, 9.711, 9.756], [6.82, 8.038, 2.442], [10.548, 6.465, 0.972], [3.16, 3.665, 9.612], [4.898, 2.131, 9.062], [7.179, 8.311, 9.569], [3.128, 5.934, 6.025], [10.929, 5.488, 3.064], [1.497, 5.731, 7.732], [10.778, 3.197, 6.727], [1.449, 3.408, 0.198], [2.349, 7.314, 9.307], [0.73, 2.871, 9.218], [11.144, 8.237, 10.502], [2.381, 8.519, 1.4], [2.328, 10.168, 5.579]], "Si": [[10.845, 4.522, 4.358], [1.289, 9.43, 2.173], [10.109, 8.702, 7.055], [3.758, 8.371, 0.592], [6.364, 8.041, 8.201], [6.933, 6.233, 5.809], [7.455, 1.092, 4.654], [5.304, 0.144, 3.071], [3.532, 8.384, 9.144], [1.976, 2.012, 0.818], [1.622, 3.858, 10.148], [8.112, 7.571, 3.286], [7.464, 10.494, 6.986], [2.841, 8.929, 6.435], [10.679, 8.984, 4.113], [1.096, 2.14, 3.703], [10.223, 0.543, 4.301], [10.038, 7.203, 11.126], [10.744, 9.593, 9.679], [2.586, 11.217, 4.383], [10.5, 1.687, 7.231]]}}, "run_times": ["melt and quench on the learned potential PET-MAD-S 1.6, 4 runs (103 atoms): 3,128 to 8,775 s each on 4 vCPUs (AMD EPYC, Intel Xeon).", "r²SCAN+rVV10 relaxation in VASP, 6 runs (103 atoms): 243 to 1,478 s each on 16 vCPUs (AMD EPYC, Intel Xeon).", "r²SCAN response to a field in VASP, 4 runs (103 atoms): 1,068 to 1,811 s each on 16 vCPUs (AMD EPYC).", "r²SCAN response to a field in VASP (again, by damped steps, as the Born charges had missed their sum rule), 4 runs (103 atoms): 1,287 to 3,135 s each on 16 vCPUs (AMD EPYC, Intel Xeon).", "r²SCAN+rVV10 force constants in VASP, 4 runs (103 atoms): 447 to 505 s each on 16 vCPUs (AMD EPYC, Intel Xeon).", "r²SCAN+rVV10 elastic constants in VASP, 6 runs (103 atoms): 625 to 2,068 s each on 16 vCPUs (AMD EPYC).", "HSE06 levels in VASP, 4 runs (103 atoms): 98 to 170 s each on 16 vCPUs (AMD EPYC, Intel Xeon).", "r²SCAN optical spectrum in VASP, 4 runs (103 atoms): 401 to 750 s each on 16 vCPUs (AMD EPYC, Intel Xeon).", "melt and quench on the learned potential PET-MAD-S 1.6 (with VASP's single points, to correct its pressure), 2 runs (103 atoms): 4,504 to 7,052 s each on 4 vCPUs (AMD EPYC)."]}